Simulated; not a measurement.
{"formula": "TiW", "space_group": "Pmmn", "property": "surface energy and work function", "of": {"face": "(0 1 1)", "termination": "TiW, with TiW at 1.35 Å beneath it as cut"}, "method": {"name": "r²SCAN on a slab", "program": "dft", "known_error": "In our r²SCAN tests, work functions were 0.2 eV too low on average and up to 0.7 (37 faces of 16 crystals), and five elements' mean surface energies within 21% of measurement; compounds' are untested."}, "notes": ["The surface stress is rough: in our test on one face of a metal, it went from 0.8 to 1.9 N/m with the mesh and the thickness.", "The slab is bare and stoichiometric. A learned potential (PET-OMat) chose its cut and starting positions, from which r²SCAN relaxed it. A reconstruction may have been missed, and no other thickness was tried.", "The values leave out spin–orbit coupling."], "structure": {"origin_choice": 2, "cell": {"a": 4.503, "b": 6.365, "c": 9.03}, "sites": [["Ti", "2a", 0.25, 0.25, 0.1197], ["Ti", "2a", 0.25, 0.25, 0.6436], ["Ti", "4e", 0.25, 0.0017, 0.3816], ["W", "2b", 0.25, 0.75, 0.1205], ["W", "2b", 0.25, 0.75, 0.6386], ["W", "4e", 0.25, 0.5015, 0.8744]], "relaxed_in": "r²SCAN", "starting_structure": "a calculated one from the Open Quantum Materials Database", "slab": {"atoms": 32, "thickness_A": 10.4, "surface_cell": {"a": 4.5, "b": 11.05, "gamma": 90.0}}}, "values": {"surface_energy_J_per_m2": 2.92, "work_function_eV": 3.92, "tensile_surface_stress_averaged_over_directions_N_per_m": 2.6, "outer_atoms_move_out_from_slab_middle_A": {"Ti": -0.08, "W": {"least": -0.42, "greatest": -0.23}}}, "ground_state": {"method": "r²SCAN", "program": "dft", "energy_above_hull_meV_per_atom": 46, "magnetic_order": "none"}, "notes_on_the_results": {"notes": ["The cut breaks 32.2 Ti–W (2.75 to 3.18 Å), 16.1 Ti–Ti (2.84 to 3.16 Å) and 16.1 W–W (2.65 to 3.20 Å) bonds per nm², for the two new faces together.", "Another cut of this face gives 2.86 J/m²."]}, "run_times": {"this_property": ["The learned potential PET-OMat, first guess at the structure, which DFT may not use (16 atoms): 11 s on 4 vCPUs (AMD EPYC).", "The learned potential PET-OMat, screening and relaxations of candidate slabs, 3 runs (at most 112 atoms): from 38 s (1 face) to 2.3 min (14 faces) on 16 vCPUs (AMD EPYC), summing to 3.6 min.", "r²SCAN relaxation in a fixed cell, 4 runs (32 atoms, cell with vacuum): from 42 s (48 k-points, 5 steps) to 76 s (32 k-points, 6 steps) on 16 vCPUs (AMD EPYC), summing to 4.2 min.", "r²SCAN single point, 7 runs: from 27 s (16 atoms, 864 k-points) to 64 s (32 atoms, 72 k-points, cell with vacuum) on 16 vCPUs (AMD EPYC), summing to 4.7 min.", "Together these used 3.4 vCPU-hours.", "These runs were for 4 cuts of its faces together."]}}